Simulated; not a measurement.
{"formula": "PtCuIn", "space_group": "P4/nmm", "property": "electric field gradients and quadrupole couplings", "method": {"name": "r²SCAN", "program": "dft", "known_error": "These runs use's own PAW data, which differ from the ground state's."}, "notes": ["The gradients are for atoms at rest. Vzz is the tensor's principal value of largest size. A coupling is the size of eQVzz/h, for the isotope's tabulated quadrupole moment Q (Stone, IAEA, INDC(NDS)-0833, 2021).", "Spin–orbit coupling is left out, which can move the gradients at and beside Pt and In. In our tests it moved some heavy elements' by next to nothing, and Bi's in Bi₂Se₃ by over half.", "We haven't compared a gradient at Pt with measurement, so the known error doesn't cover it."], "caution": "Some of these results are doubtful; see the notes after them.", "values": {"sites": {"Pt": {"Vzz_1e21_V_per_m2": -1.75, "asymmetry": 0.0, "Vzz_axis": "along c (towards a neighbouring In)"}, "Cu": {"Vzz_1e21_V_per_m2": null}, "In": {"Vzz_1e21_V_per_m2": 2.16, "asymmetry": 0.0, "isotope": "115In", "quadrupole_coupling_size_MHz": 40.3, "highest_NQR_line_MHz": 6.72}}}, "structure": {"origin_choice": 2, "cell": {"a": 3.861, "c": 6.735}, "sites": [["Pt", "2c", 0.25, 0.25, 0.2586], ["Cu", "2a", 0.75, 0.25, 0], ["In", "2c", 0.25, 0.25, 0.6673]], "relaxed_in": "r²SCAN", "starting_structure": "a calculated one from the Alexandria database"}, "ground_state": {"method": "r²SCAN", "program": "dft", "energy_above_hull_meV_per_atom": 89, "magnetic_order": "none"}, "notes_on_the_results": {"notes": ["In 10²¹ V/m², Vzz comes out as −0.28 (asymmetry 0.00) at Cu. That isn't given as a value, since it changes much with the k-points.", "At Pt, a coarser mesh of k-points changes the gradient by 22%.", "By Löwdin's projections in the DFT code, Pt's d orbitals hold 9.19 electrons, and dxy + dx²−y² − (dxz + dyz)/2 − dz² is −0.03, with z along the axis of Vzz. These counts move charge from anions to cations, so they compare only between sites with like neighbours, and to about 0.03 electron. A positive imbalance makes Vzz more positive, but uneven p orbitals, which aren't counted, often outweigh it.", "The gradient at Pt is what is left of large parts that cancel.", "At In, a coarser mesh of k-points may change the gradient by up to a quarter, or by 0.04 × 10²¹ V/m² where it is small."]}, "run_times": {"this_property": ["r²SCAN single point with electric field gradients (6 atoms, 3,872 k-points): 33 s on 4 vCPUs (Intel Xeon).", "r²SCAN single point with electric field gradients on a coarser k-mesh as a check (6 atoms, 1,960 k-points): 10 s on 4 vCPUs (AMD EPYC).", "r²SCAN single point (6 atoms, 810 k-points): 15 s on 4 vCPUs (AMD EPYC).", "Together these used 3.9 vCPU-minutes."]}}